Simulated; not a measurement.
{"formula": "ZnNiCoO(PO4)2", "space_group": "Pnma", "property": "band gap", "method": {"name": "HSE06, without phonons or spin–orbit coupling", "program": "dft", "known_error": "In our tests on 44 magnetic insulators of 3d metals, HSE06 missed the measured gap, mostly an edge of absorption, by 0.7 eV on average, and was usually too wide."}, "notes": ["The least direct gap is taken within one spin.", "HSE06's band edges were sought on its k-mesh, at points where the ground state's bands lie at or near their edges, and where its own levels pointed to a narrower gap. So a place that symmetry doesn't fix is usually taken from those bands, and is only rough.", "HSE06 can hold up moments and open a false gap in a compound that is really a metal, as many with one d electron or a mixed valence are.", "Coordinates of k are in the reciprocal axes of the conventional cell.", "The remaining notes are on the crystal's structure and ground state.", "r²SCAN+U can choose the wrong magnetic order, or give one to a crystal that really has none."], "caution": "The crystal's structure or ground state is in some doubt; see the notes after the results.", "structure": {"cell": {"a": 13.847, "b": 6.129, "c": 7.425}, "sites": [["Zn", "4c", 0.2268, 0.25, 0.0697], ["Ni", "4a", 0, 0, 0], ["Co", "4c", 0.1172, 0.25, 0.6571], ["P", "4c", 0.3028, 0.25, 0.6233], ["P", "4c", 0.4342, 0.25, 0.1492], ["O", "4c", 0.0041, 0.25, 0.5029], ["O", "4c", 0.054, 0.25, 0.8516], ["O", "4c", 0.2173, 0.25, 0.4852], ["O", "4c", 0.2504, 0.25, 0.8061], ["O", "4c", 0.4858, 0.25, 0.332], ["O", "8d", 0.1403, 0.5615, 0.6438], ["O", "8d", 0.1403, 0.5363, 0.0972]], "relaxed_in": "r²SCAN+U (U = 2.4 eV on Ni and 2.3 eV on Co)", "starting_structure": "a calculated one from the Materials Project"}, "values": {"band_gap_eV": 1.54, "gap_type": "between opposite spins", "valence_top_at": "Γ", "conduction_bottom_at": "near k = (0, 0, 0.33)", "least_direct_gap_eV": 1.7, "least_direct_gap_at": "zone-boundary point k = (0.5, 0, 0)", "sizes_of_the_largest_moments_within_atomic_spheres_μB": {"Co": 2.19, "Ni": 1.67, "O": 0.25}}, "ground_state": {"method": "r²SCAN+U", "program": "dft", "energy_above_hull_meV_per_atom": 104, "band_gap_eV": 0.57, "magnetic_order": "ferrimagnetic", "kind_of_order_is_decided_in_this_method": false}, "notes_on_the_results": {"notes": ["The valence top is in the minority spin, and the conduction bottom in the other.", "At their nearest, the two edges' k-points lie 0.28 Å⁻¹ apart.", "The remaining notes are on the crystal's structure and ground state.", "Started from a learned potential's guess instead, DFT relaxes the crystal into another form, with space group Pnma and 10.79 Å³ per atom, which is 10 meV per atom lower, and which the energy above the hull doesn't count.", "The magnetic order is undecided, since the lowest states are too close to rank with confidence.", "The gap depends on the order: in r²SCAN+U and on the same k-points, another state, with opposed spins and no net moment, has a gap that is 0.09 eV wider."]}, "run_times": {"this_property": ["HSE06 single point with band energies (56 atoms, 18 k-points, bands at 9 k-points, spin-polarised): 3.2 min on 32 vCPUs (Intel Xeon)."]}}